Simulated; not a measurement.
{"formula": "Rb2TlAlF6", "space_group": "Fm-3m", "property": "relaxed structure and formation energy", "method": {"name": "r²SCAN", "program": "our DFT code", "known_error": "On oxides and halides in our tests, it missed measured formation enthalpies by 0.07 eV per atom and volumes by 1% on average. Its competing phases and elements may have used any of our builds. Put on one zero, their energies agreed within 0.13 meV per atom in nine of ten, but about one magnetic run in fifty ended in another state."}, "notes": ["A learned potential took the relaxation's first steps, and DFT finished it. No distortion of lower symmetry was looked for, except any that an order of spins or orbitals brings, so the crystal may be unstable against one.", "The values with spin–orbit coupling rest on a further run, with no atom moved. All the others leave it out. In our tests on six compounds, our DFT code and VASP differed by 0.01 eV per atom on average in the coupling's effect on the formation energy.", "The hull is built from a list of measured and predicted phases of these elements, in the same method. Most of those were relaxed by a learned potential and then loosely by DFT, which in a few left the potential's cell as it was.", "Without spin–orbit coupling, which lowers free atoms of Tl, Pb, Bi and Po, the cohesive energy is too high.", "The formation energy is relative to bcc Rb, hcp Tl, fcc Al and F₂ molecules.", "Our list of phases has no other structure of this formula, so none was compared.", "The relaxed crystal is itself among the listed phases, one from the Materials Project.", "Without spin–orbit coupling, the gap in r²SCAN of a halide of Tl or Pb is typically about 10% too narrow.", "With spin–orbit coupling a gap in r²SCAN is usually too narrow, so it needn't be nearer the real one than the gap without."], "values": {"formation_energy_eV_per_atom": -3.178, "energy_above_hull_meV_per_atom": 14, "cohesive_energy_eV_per_atom": 4.42, "band_gap_eV": 5.81, "gap_is_direct": false, "least_direct_gap_eV": 5.95, "density_g_per_cm3": 4.9, "volume_Å3_per_atom": 17.5, "magnetic_order": "none", "formation_energy_with_spin_orbit_eV_per_atom": -3.159, "band_gap_with_spin_orbit_eV": 5.41, "least_direct_gap_with_spin_orbit_eV": 5.56, "dimensions_of_bonding": 3, "is_polar": false, "nearest_neighbours_Å": {"Al–F": 1.81, "Tl–F": 2.63, "Rb–F": 3.17}, "neighbours": {"Rb": "12 F at 3.17 Å [distorted RbF₁₂ cuboctahedron]", "Tl": "6 F at 2.63 Å [TlF₆ octahedron]", "Al": "6 F at 1.81 Å [AlF₆ octahedron]", "F": "1 Al at 1.81 Å, 1 Tl at 2.63 Å (Al–F–Tl 180°) and 4 Rb at 3.17 Å"}, "shortest_distances_of_other_pairs_Å": {"Rb–Tl": 3.84, "Rb–Al": 3.84}, "lowest_mixture_of_other_formulas": [{"formula": "Rb3AlF6", "space_group": "I4/m", "share_of_atoms": 0.667, "formation_energy_eV_per_atom": -3.421, "structure_is_from": "OQMD"}, {"formula": "Tl3AlF6", "space_group": "Pnma", "share_of_atoms": 0.333, "formation_energy_eV_per_atom": -2.735, "structure_is_by_analogy": true}], "energy_above_that_mixture_meV_per_atom": 14}, "structure": {"cell": {"a": 8.879}, "sites": [["Rb", "8c", 0.25, 0.25, 0.25], ["Tl", "4a", 0, 0, 0], ["Al", "4b", 0.5, 0.5, 0.5], ["F", "24e", 0.2957, 0, 0]], "relaxed_in": "r²SCAN", "before_relaxation": {"source": "a calculated one from the Materials Project", "space_group": "Fm-3m", "cell": {"a": 9.056}, "sites": [["Rb", "8c", 0.25, 0.25, 0.25], ["Tl", "4a", 0, 0, 0], ["Al", "4b", 0.5, 0.5, 0.5], ["F", "24e", 0.2964, 0, 0]]}}, "notes_on_the_results": {"notes": ["Through its 6 F, Tl shares corners with 6 Al. Through its 6 F, Al shares corners with 6 Tl. That count leaves out Rb.", "No moments survive from a start with parallel spins.", "The band gap is indirect, from W to L. The least direct gap lies at L."]}, "run_times": {"relaxation_and_ground_state": ["The learned potential PET-MAD, first guess at the structure, which DFT may not use (10 atoms): 15 s on 4 vCPUs (Intel Xeon).", "Our DFT code, r²SCAN single point, 3 runs (10 atoms): from 6 s (4×4×4 k-mesh) to 10 s (6×6×6 k-mesh) on 4 vCPUs (Intel Xeon), summing to 25 s.", "Our DFT code, r²SCAN relaxation (10 atoms, 4×4×4 k-mesh, 5 steps): 10 s on 4 vCPUs (Intel Xeon).", "Our DFT code, r²SCAN single point with band energies, 2 runs (10 atoms, 4×4×4 k-mesh): 8 s (bands at 33 k-points) and 9 s (bands at 21 k-points) on 4 vCPUs (Intel Xeon).", "Our DFT code, r²SCAN+SOC single point with band energies (10 atoms, 4×4×4 k-mesh, bands at 10 k-points): 8 s on 4 vCPUs (AMD EPYC).", "Our DFT code, r²SCAN+SOC single point with band energies (10 atoms, 4×4×4 k-mesh, with a search for the band edges over many further k-points): 9 s on 16 vCPUs (AMD EPYC).", "Together these used 7.4 vCPU-minutes."]}}